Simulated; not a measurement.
{"formula": "FeCrO2Br2", "space_group": "Pmm2", "property": "refractive index and optical absorption", "method": {"name": "r²SCAN+U+rVV10 by independent particles, moved to HSE06's gap, without excitons, local fields, phonons or spin–orbit coupling", "program": "dft", "known_error": "We have no test on magnets, and in our tests on 54 other crystals with direct gaps over 1.2 eV, it missed the refractive index measured below the gap by 3% on average."}, "notes": ["In a magnet one shift for all transitions is crude, and those within an ion's own shell, which colour many such crystals, are missing. Its magnetic order, with its orbitals, has less symmetry than the given structure, and so adds to any difference between polarisations. Domains, or warmth, would average that part out. Local fields would lower the index and the absorption most for light polarised perpendicular to its layers. In our tests on four layered semiconductors, that index less the one within the layers was 0.2 to 0.6 too high, so a large birefringence may be half the real one, and a small one many times too small or of the wrong sign.", "The onsets share the error of HSE06's gap. In our tests on 44 magnetic insulators of 3d metals, HSE06 missed the measured gap, mostly an edge of absorption, by 0.7 eV on average, and was usually too wide.", "The remaining notes are on the crystal's structure and ground state.", "In our tests on oxides, the gap in r²SCAN with a U missed measured ones by 0.5 eV on average, and was about as often too wide as too narrow.", "r²SCAN+U+rVV10 can choose the wrong magnetic order, or give one to a crystal that really has none."], "values": {"refractive_index_at_long_wavelengths": 2.2, "electronic_permittivity": 4.85, "refractive_index_at_589_nm": 2.34, "refractive_index_at_589_nm_by_polarisation": {"along a": 2.49, "along b": 2.22, "along c": 2.32}, "birefringence_at_long_wavelengths": 0.227, "birefringence_at_589_nm": 0.275, "abbe_number": null, "onset_of_direct_absorption_at_1_per_μm_eV": 2.8, "onset_above_band_gap_eV": 0.54, "onset_of_direct_absorption_at_10_per_μm_eV": 3.21, "direct_absorption_at_589_nm_per_μm": 0, "efficiency_of_an_ideal_solar_cell_0.5_μm_thick_by_direct_absorption_percent": 7.7}, "structure": {"cell": {"a": 3.342, "b": 3.839, "c": 8.292}, "sites": [["Fe", "1a", 0, 0, 0], ["Cr", "1d", 0.5, 0.5, 0.2043], ["O", "1b", 0, 0.5, 0.0593], ["O", "1c", 0.5, 0, 0.1507], ["Br", "1b", 0, 0.5, 0.4247], ["Br", "1c", 0.5, 0, 0.7726]], "relaxed_in": "r²SCAN+U+rVV10 (U = 2.5 eV on Fe and 1 eV on Cr)", "starting_structure": "a calculated one from the Open Quantum Materials Database"}, "ground_state": {"method": "r²SCAN+U+rVV10", "program": "dft", "energy_above_hull_meV_per_atom": 61, "magnetic_order": "ferrimagnetic"}, "notes_on_the_results": {"notes": ["Every transition is moved up by 0.88 eV, which makes the least direct gap 2.28 eV, as in HSE06. That is also its band gap, to within 0.02 eV.", "The transition across r²SCAN+U+rVV10's least direct gap is weak: its Kane energy 2|p|²/m is 0.01 eV, as a mean over polarisations (0.00 along a, 0.04 along b and 0.00 along c). The first transition at that point whose mean Kane energy is 1 eV or more lies 2.46 eV higher.", "Direct absorption that is under 1 per μm, but can still matter in a thick piece, begins at the least direct gap of 2.28 eV.", "Some polarisation reaches 1 per μm at 2.48 eV, and each has done so by 2.80 eV. But they don't all reach it at once until 3.04 eV. By axis, it is first reached at 2.48 eV along a, 2.78 eV along b and 2.79 eV along c.", "Up to 9 eV, the mean ε₂, smoothed by 0.1 eV, has a peak of 5.1 at 5.2 eV.", "The mean index rises by 0.1407 from 656 to 486 nm, for an Abbe number of 9.6, which doesn't count, since the crystal absorbs at or near those wavelengths.", "Sunlight (AM1.5G) offers 9.6 mA/cm² above the band gap of 2.26 eV, of which a film 500 nm thick on a mirror, with no reflection at its front, absorbs 4.3. With only the radiative loss of a perfect absorber with that gap, a film's efficiency would be 7.7%."]}, "run_times": {"this_property": ["HSE06 single point with band energies (12 atoms, 32 k-points, bands at 1 k-point, spin-polarised): 17 s on 16 vCPUs (AMD EPYC).", "r²SCAN+U+rVV10 single point with independent-particle optics (12 atoms, 192 k-points, 96-point k-mesh for the optics, 122 bands, k·p interpolation between the k-points, spin-polarised): 32 s on 16 vCPUs (AMD EPYC).", "r²SCAN+U+rVV10 single point with independent-particle optics (12 atoms, 192 k-points, 1 k-point for the optics, 37 empty bands, spin-polarised): 1.8 min on 16 vCPUs (Intel Xeon).", "Together these used 41 vCPU-minutes."]}}